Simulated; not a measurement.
{"formula": "YScTeO6", "space_group": "P-31c", "property": "phonon spectrum", "method": {"name": "harmonic phonons by finite displacements in r²SCAN", "program": "The DFT code for the forces and phonopy 4.13 for the interpolation, with our own scripts for the force constants and sums", "known_error": "In our tests of r²SCAN on insulators without moments, the highest optical frequency at Γ, without any longitudinal shift, was typically 1.3% from the measured one (91 crystals) and the entropy at 298 K 1.2% (62), with nine in ten within about 6 and 4%, but one soft polar mode was 30% too low."}, "notes": ["The force constants are from frozen waves at 4 distinct wavevectors, on a superlattice that is at least 10 Å across.", "The LO–TO splitting is from Born charges and ε∞ found by perturbation theory with r²SCAN.", "The optical frequencies at Γ are without the shift of the longitudinal modes.", "The sums over the modes are given whether or not the crystal survives to each temperature, and leave out anharmonicity and thermal expansion.", "An instability between the calculated wavevectors could be missed, as could a weak one to a uniform strain.", "The Debye temperature is that of a Debye spectrum with the same mean frequency, and can lie far from the usual one, which rests on the sound waves.", "The dispersion's lines are in the reciprocal axes of the conventional cell, and run from Γ up to the wave that doubles the primitive cell. A point with * is interpolated, which is least sure for the lowest branches, and can make a real mode imaginary. At ζ = 0 the longitudinal modes have their shift for that direction.", "The values leave out spin–orbit coupling.", "The remaining notes are on the crystal's structure and ground state.", "The gap in r²SCAN is typically 20 to 30% too narrow, by our tests."], "structure": {"cell": {"a": 5.288, "c": 9.586}, "sites": [["Y", "2b", 0, 0, 0], ["Sc", "2c", "1/3", "2/3", 0.25], ["Te", "2d", "2/3", "1/3", 0.25], ["O", "12i", 0.0255, 0.3697, 0.6379]], "relaxed_in": "r²SCAN", "starting_structure": "a calculated one from the Alexandria database"}, "values": {"has_imaginary_modes": false, "highest_frequency_cm-1": 745, "optical_frequencies_at_gamma_cm-1": [112, 112, 136, 138, 145, 145, 157, 178, 178, 186, 206, 206, 224, 250, 250, 276, 309, 321, 321, 338, 338, 342, 357, 357, 359, 359, 379, 418, 418, 435, 435, 468, 481, 481, 488, 488, 516, 566, 566, 578, 586, 587, 587, 600, 640, 640, 649, 649, 709, 711, 734], "highest_longitudinal_frequency_at_gamma_cm-1": 745, "frequencies_at_zone_boundary_cm-1": {"M": [57, 98, 102, 112, 137, 138, 139, 147, 153, 153, 163, 187, 196, 203, 229, 240, 249, 254, 270, 290, 304, 306, 314, 316, 321, 333, 348, 352, 379, 387, 450, 452, 455, 469, 470, 473, 479, 482, 509, 513, 577, 584, 604, 610, 610, 611, 617, 624, 638, 648, 699, 712, 716, 721], "A": [68, 68, 68, 68, 95, 95, 155, 155, 168, 168, 168, 168, 223, 223, 227, 227, 227, 227, 294, 294, 331, 331, 331, 331, 359, 359, 359, 359, 367, 367, 426, 426, 426, 426, 485, 485, 485, 485, 520, 520, 576, 576, 576, 576, 583, 583, 645, 645, 645, 645, 710, 710, 734, 734], "L": [95, 95, 103, 103, 124, 124, 142, 142, 157, 157, 179, 179, 192, 192, 234, 234, 256, 256, 286, 286, 304, 304, 312, 312, 327, 327, 350, 350, 384, 384, 452, 452, 460, 460, 472, 472, 485, 485, 507, 507, 578, 578, 604, 604, 613, 613, 620, 620, 646, 646, 709, 709, 715, 715]}, "dispersion_cm-1": {"(ζ, 0, 0)": {"ζ = 0": [0, 0, 0, 112, 112, 136, 138, 145, 145, 157, 178, 186, 199, 206, 210, 224, 250, 250, 276, 309, 321, 338, 338, 342, 348, 357, 359, 359, 361, 379, 418, 435, 435, 452, 468, 481, 488, 488, 516, 550, 566, 578, 586, 587, 587, 600, 601, 640, 649, 649, 709, 711, 734, 745], "ζ = 1/4*": [61, 76, 91, 115, 123, 128, 134, 144, 151, 164, 175, 177, 190, 205, 216, 221, 243, 252, 275, 298, 320, 320, 328, 332, 343, 348, 354, 356, 372, 382, 433, 440, 444, 463, 467, 478, 482, 490, 501, 533, 581, 582, 590, 598, 602, 607, 607, 634, 644, 647, 710, 712, 715, 736], "ζ = 1/2": [57, 98, 102, 112, 137, 138, 139, 147, 153, 153, 163, 187, 196, 203, 229, 240, 249, 254, 270, 290, 304, 306, 314, 316, 321, 333, 348, 352, 379, 387, 450, 452, 455, 469, 470, 473, 479, 482, 509, 513, 577, 584, 604, 610, 610, 611, 617, 624, 638, 648, 699, 712, 716, 721]}, "(ζ, ζ, 0)": {"ζ = 0": [0, 0, 0, 112, 112, 136, 138, 145, 145, 157, 178, 186, 199, 206, 210, 224, 250, 250, 276, 309, 321, 338, 338, 342, 348, 357, 359, 359, 361, 379, 418, 435, 435, 452, 468, 481, 488, 488, 516, 550, 566, 578, 586, 587, 587, 600, 601, 640, 649, 649, 709, 711, 734, 745], "ζ = 1/3*": [100, 100, 121, 121, 127, 130, 132, 132, 158, 160, 160, 163, 211, 213, 213, 228, 257, 257, 278, 278, 306, 306, 326, 326, 332, 336, 336, 340, 377, 384, 439, 439, 463, 467, 473, 473, 479, 496, 506, 506, 590, 595, 596, 596, 610, 610, 617, 617, 652, 652, 697, 712, 716, 716], "ζ = 1/2": [57, 98, 102, 112, 137, 138, 139, 147, 153, 153, 163, 187, 196, 203, 229, 240, 249, 254, 270, 290, 304, 306, 314, 316, 321, 333, 348, 352, 379, 387, 450, 452, 455, 469, 470, 473, 479, 482, 509, 513, 577, 584, 604, 610, 610, 611, 617, 624, 638, 648, 699, 712, 716, 721]}, "(0, 0, ζ)": {"ζ = 0": [0, 0, 0, 112, 112, 138, 145, 145, 156, 157, 178, 178, 206, 206, 211, 224, 250, 250, 297, 309, 321, 321, 338, 338, 342, 357, 357, 359, 359, 379, 418, 418, 435, 435, 481, 481, 488, 488, 516, 526, 566, 566, 578, 586, 587, 587, 640, 640, 649, 649, 709, 711, 734, 734], "ζ = 1/4*": [35, 35, 50, 96, 96, 128, 154, 156, 156, 156, 176, 176, 212, 212, 215, 226, 243, 243, 295, 301, 324, 324, 336, 336, 352, 358, 358, 359, 359, 376, 420, 420, 432, 432, 483, 483, 487, 487, 517, 524, 569, 569, 579, 584, 584, 585, 642, 642, 648, 648, 709, 710, 734, 734], "ζ = 1/2": [68, 68, 68, 68, 95, 95, 155, 155, 168, 168, 168, 168, 223, 223, 227, 227, 227, 227, 294, 294, 331, 331, 331, 331, 359, 359, 359, 359, 367, 367, 426, 426, 426, 426, 485, 485, 485, 485, 520, 520, 576, 576, 576, 576, 583, 583, 645, 645, 645, 645, 710, 710, 734, 734]}}, "density_of_states": {"bin_width_cm-1": 40, "percent_of_modes": [0, 2, 6, 10, 7, 5, 5, 6, 11, 4, 2, 9, 6, 1, 7, 8, 4, 6, 2]}, "mean_frequency_cm-1": 381, "mean_frequency_by_element_cm-1": {"Y": 168, "Sc": 291, "Te": 259, "O": 452}, "debye_temperature_of_the_mean_frequency_K": 732, "widest_gap_cm-1": 28, "branch_groups": [{"branches": 18, "range_cm-1": [0, 263], "kinetic_energy_percent": {"O": 35, "Y": 30, "Te": 21, "Sc": 14}}, {"branches": 12, "range_cm-1": [270, 390], "kinetic_energy_percent": {"O": 68, "Sc": 20}}, {"branches": 10, "range_cm-1": [418, 550], "kinetic_energy_percent": {"O": 85}}, {"branches": 10, "range_cm-1": [566, 653], "kinetic_energy_percent": {"O": 94}}, {"branches": 4, "range_cm-1": [677, 745], "kinetic_energy_percent": {"O": 92}}], "zero_point_energy_meV_per_atom": 70.9, "vibrational_free_energy_meV_per_atom": {"50 K": 71, "100 K": 70, "200 K": 62, "298 K": 47, "600 K": -33, "1000 K": -194}, "vibrational_entropy_J_per_K_mol_atoms": {"50 K": 0.9, "100 K": 3.9, "200 K": 11.0, "298 K": 17.6, "600 K": 32.3, "1000 K": 44.4}, "isochoric_heat_capacity_J_per_K_mol_atoms": {"50 K": 2.3, "100 K": 6.8, "200 K": 14.2, "298 K": 18.5, "600 K": 22.9, "1000 K": 24.2}, "isochoric_specific_heat_at_298_K_J_per_g_K": 0.466, "mean_on_site_force_constant_N_per_m": {"Y": 177, "Sc": 275, "Te": 759, "O": 221}, "rms_displacement_along_one_axis_at_298_K_Å": {"Y": 0.069, "Sc": 0.072, "Te": 0.056, "O": 0.079}, "rms_displacement_along_one_axis_at_0_K_Å": {"Y": 0.036, "Sc": 0.041, "Te": 0.028, "O": 0.055}, "rms_displacement_by_axis_at_298_K_Å": {"Y": {"c": 0.063, "perpendicular to c": 0.072}, "Sc": {"c": 0.089, "perpendicular to c": 0.061}, "Te": {"c": 0.061, "perpendicular to c": 0.053}, "O": {"c": 0.082, "perpendicular to c": 0.077}}}, "ground_state": {"method": "r²SCAN", "program": "dft", "energy_above_hull_meV_per_atom": 33, "magnetic_order": "none"}, "notes_on_the_results": {"notes": ["The zone's boundary is listed only where a wave doubles the cell. The softest mode there has 49% of its kinetic energy on Y, 22% on Sc, 15% on O and 14% on Te."]}, "run_times": {"this_property": ["r²SCAN single point (18 atoms, 96 k-points): 12 s on 4 vCPUs (AMD EPYC).", "r²SCAN single point, 47 runs: from 10 s (18 atoms, 96 k-points) to 32 s (36 atoms, 48 k-points) on 16 vCPUs, summing to 16 min.", "r²SCAN DFPT permittivity and Born charges with their ground state (18 atoms, 48 k-points, further k-points of its own for the field's response): 16 s on 16 vCPUs (AMD EPYC).", "phonopy, phonon spectrum and thermal properties from given force constants (18 atoms): 5 s on 4 vCPUs (AMD EPYC).", "phonopy, phonon density of states from given force constants (18 atoms): 3 s on 4 vCPUs (AMD EPYC).", "phonopy, phonon dispersion from given force constants (18 atoms): 2 s on 4 vCPUs (AMD EPYC).", "Together these used 4.5 vCPU-hours."]}}